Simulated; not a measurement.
{"formula": "PtSb2", "space_group": "Pnnm", "property": "optical response and colour of a metal", "method": {"name": "r²SCAN", "program": "dft", "known_error": "In our tests on 21 metals, its reflectance near 633 nm missed the measured one by 4 percentage points in the median, but by 19 to 28 in copper, TiN and AuAl₂, and in an earlier test by 38 in VN."}, "notes": ["The spectrum is that of independent particles, without local fields or spin–orbit coupling. The free electrons' damping isn't calculated, but taken as 0.1 eV. The transitions between bands are smeared by 0.1 eV, and their lifetimes, which would smooth peaks and dips, are left out.", "A reflectance is a flat surface's at normal incidence, and the colour is that of its mirror reflection in daylight. They and ε are means over polarisations. The film is free-standing and has that mean ε, and the sunlight is AM1.5G. The sphere is far smaller than the wavelength, and a value for a range is a mean over photon energy.", "The lowest plasmon is taken as the first energy at which ε₁ rises through zero with an ε₂ under 2, or under 5 if that zero is sharp. The strongest peak of energy loss can lie far higher. Over 8 eV ε₁ often grazes zero, so the plasmon can be many eV wide, and another zero could have counted. Its energy hasn't been tested against measurement."], "caution": "The crystal's structure or ground state is in some doubt; see the notes after the results.", "values": {"unscreened_plasma_energy_of_free_electrons_eV": 2.89, "least_unscreened_plasma_energy_over_polarisations_eV": 2.59, "polarisation_of_plasmon_and_onset": "along c", "lowest_plasmon_eV": 17.4, "interband_onset_eV": null, "reflectance_percent": {"450 nm": 60, "550 nm": 56, "633 nm": 54, "650 nm": 53}, "permittivity_at_633_nm": {"ε1": 20, "ε2": 27}, "interband_ε2": {"0.5 eV": 11, "0.75 eV": 5.3, "1 eV": 11, "1.25 eV": 17, "1.5 eV": 23, "2 eV": 28, "3 eV": 24, "5 eV": 8.6}, "colour_CIELAB": {"L*": 79, "a*": 0, "b*": -3, "C*": 3}, "sunlight_absorbed_by_an_opaque_piece_percent": 48, "daylight_through_a_10_nm_film_percent": 14, "width_of_hyperbolic_range_eV": 0.0, "absorption_of_a_small_sphere_in_water_um2_per_um3": {"400 to 700 nm": 7.9, "700 to 1350 nm": 2.4}, "mean_interband_ε2_from_800_to_2500_nm": 13}, "structure": {"cell": {"a": 5.335, "b": 6.508, "c": 4.117}, "sites": [["Pt", "2a", 0, 0, 0], ["Sb", "4g", 0.2148, 0.3701, 0]], "relaxed_in": "r²SCAN", "starting_structure": "a calculated one from the Alexandria database"}, "ground_state": {"method": "r²SCAN", "program": "dft", "energy_above_hull_meV_per_atom": 7, "magnetic_order": "none"}, "notes_on_the_results": {"notes": ["The free electrons' plasma energy is 2.89 eV (2.6 along a, 2.8 along b and 3.2 along c). The plasmon is given for light polarised along c, where the crystal conducts best. That polarisation's ε₁ first rises through zero at 0.66 eV, but with an ε₂ of 9.0 that is too damped to count as a plasmon. The lowest zero that is sharp, or has little loss, is the plasmon at 17.40 eV.", "Up to 8 eV, the mean ε₂ of the transitions between bands has local peaks of 12 at 0.5 eV and 31 at 2.4 eV. For light polarised along c, the ε₂ of the transitions between bands is already over 1 at 0.3 eV, the lowest energy that is looked at, so no onset is given. A clear window, in which it stays under 1 just above the plasmon, is looked for only where the plasmon lies under 5 eV.", "At 633 nm, depending on the polarisation, it reflects 54% along a, 52% along b and 56% along c, a contrast of 4 points.", "The absorption of a small sphere of it in water has no strong, clear peak between 0.5 and 5 eV, but rises to 62 μm² per μm³ by 5 eV. The sphere's plasmon needs ε₁ near −3.5 and a small ε₂.", "From 2.48 eV to 2.85 eV, ε₁ is negative for one polarisation and positive for another, and that is the widest of several such stretches. But to count as hyperbolic it has to be larger in size than ε₂ in both, and no such range is 0.05 eV wide. Within that stretch it comes nearest at 2.79 eV, where ε is 2.5 + 32i along a, −1.9 + 34i along b and −1.6 + 23i along c.", "The remaining notes are on the crystal's structure and ground state.", "The crystal lies 7 meV per atom above another structure of this formula, a measured one (COD 9012348) in space group Pa-3."]}, "run_times": {"this_property": ["r²SCAN single point with independent-particle optics (6 atoms, 400 k-points, 200-point k-mesh for the optics, 101 bands, k·p interpolation between the k-points): 71 s on 4 vCPUs (AMD EPYC)."]}}